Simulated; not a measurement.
{"formula": "LiInZrBr6", "space_group": "P-31c", "property": "Bader charges", "method": {"name": "r²SCAN+rVV10, with Bader's analysis of the density", "program": "our DFT code", "known_error": "In our tests on over 100 crystals, our DFT code's and VASP's mean charges of an element differed by 0.01 e in the median, and by about 0.3 e at most, in perchlorates, where our DFT code's match a calculation with all the electrons."}, "notes": ["A Bader charge is not an oxidation state: in a salt it's usually smaller, and in an alloy it also counts how the atoms share the space.", "Our own script averages the atoms' charges, and gives any maximum of the density on a bond between two like atoms of a non-metal or metalloid to those atoms.", "The remaining notes are on the crystal's structure and ground state.", "The gap of a halide in r²SCAN+rVV10 is typically 25 to 35% too narrow, by our tests."], "structure": {"cell": {"a": 6.94, "c": 13.577}, "sites": [["Li", "2c", "1/3", "2/3", 0.25], ["In", "2b", 0, 0, 0], ["Zr", "2d", "2/3", "1/3", 0.25], ["Br", "12i", 0.0082, 0.3777, 0.6368]], "relaxed_in": "r²SCAN+rVV10", "starting_structure": "a calculated one from the Alexandria database"}, "values": {"mean_charges_e": {"Li": 0.91, "In": 0.8, "Zr": 2.27, "Br": -0.66}, "mean_basin_volumes_Å3": {"Li": 3.8, "In": 30.0, "Zr": 12.8, "Br": 38.8}}, "ground_state": {"method": "r²SCAN+rVV10", "program": "our DFT code", "energy_above_hull_meV_per_atom": 36, "magnetic_order": "none"}, "run_times": {"this_property": ["Our DFT code, r²SCAN+rVV10 single point with Bader charges (18 atoms, 75 k-points): 14 s on 16 vCPUs (Intel Xeon)."]}}